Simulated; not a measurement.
{"formula": "Fr3PaS4", "space_group": "Cmmm", "property": "electric field gradients and quadrupole couplings", "method": {"name": "r²SCAN+rVV10", "program": "dft", "known_error": "In our tests on 74 crystals, 83 quadrupole couplings of various elements lay typically 10% from the measured ones, and within 25% four times in five, though small ones can be far off."}, "notes": ["The gradients are for atoms at rest. Vzz is the tensor's principal value of largest size. A coupling is the size of eQVzz/h, for the isotope's tabulated quadrupole moment Q (Stone, IAEA, INDC(NDS)-0833, 2021). A site's number counts its element's sites in the structure's order. The gradients are calculated with harder PAW data than usual, which can change the gradients at elements other than Pa by about a tenth.", "Spin–orbit coupling is left out, which can move the gradients at and beside Pa. In our tests it moved some heavy elements' by next to nothing, and Bi's in Bi₂Se₃ by over half.", "The remaining notes are on the crystal's structure and ground state.", "Nearly all the compounds of Fr from which the hull is built are copies of like elements' compounds, so a missing competing phase is likelier than usual.", "Few compounds of Pa have been made, so a missing competing phase is likelier than usual.", "The gap in r²SCAN+rVV10 is typically 20 to 30% too narrow, by our tests.", "With spin–orbit coupling a gap in r²SCAN+rVV10 is usually too narrow, so it needn't be nearer the real one than the gap without."], "caution": "Some of these results are doubtful; see the notes after them.", "values": {"sites": {"Fr1": {"Vzz_1e21_V_per_m2": -30.8, "asymmetry": 0.21}, "Fr2": {"Vzz_1e21_V_per_m2": -42.5, "asymmetry": 0.6}, "Pa": {"Vzz_1e21_V_per_m2": -34.3, "asymmetry": 0.95, "Vzz_axis": "along b (towards a neighbouring S)"}, "S1": {"Vzz_1e21_V_per_m2": -4.08, "asymmetry": 0.03, "isotope": "33S", "quadrupole_coupling_size_MHz": 6.84, "highest_NQR_line_MHz": 3.42}, "S2": {"Vzz_1e21_V_per_m2": -1.26, "asymmetry": 0.43, "isotope": "33S", "quadrupole_coupling_size_MHz": 2.12, "highest_NQR_line_MHz": 1.09}}}, "structure": {"cell": {"a": 9.712, "b": 14.039, "c": 4.286}, "sites": [["Fr", "2a", 0, 0, 0], ["Fr", "4f", 0.25, 0.25, 0.5], ["Pa", "2b", 0.5, 0, 0], ["S", "4h", 0.3152, 0, 0.5], ["S", "4i", 0, 0.3203, 0]], "relaxed_in": "r²SCAN+rVV10", "starting_structure": "a guess, made by putting other elements into another crystal's structure, with its cell estimated from like compounds, by learned potentials and a fit to DFT's volumes"}, "ground_state": {"method": "r²SCAN+rVV10", "program": "dft", "energy_above_hull_meV_per_atom": 0, "magnetic_order": "none"}, "notes_on_the_results": {"notes": ["Where the asymmetry is near 1, Vzz's sign and axis say little."]}, "run_times": {"this_property": ["r²SCAN+rVV10 single point with electric field gradients (8 atoms, 144 k-points, 800 eV cutoff): 15 s on 16 vCPUs (AMD EPYC)."]}}